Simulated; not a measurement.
{"reaction": "Sb(OtBu)3 → Sb(OtBu)2 + OtBu", "what": "Loss of OtBu from tris(tert-butoxo)antimony as a radical, in the gas", "ligands": {"OtBu": "tert-butoxo"}, "about": "Each species is calculated as one uncharged molecule in vacuum, in its lowest form found, whatever its form in a real solid, liquid or vapour. Molecules are chosen to fill series, and some have never been made.", "series": ["Loss of OtBu from M(OtBu)3 as a radical, in the gas", "Loss of X from SbX3 as a radical, in the gas", "Loss of OtBu from Sb(OtBu)Z2 as a radical, in the gas"], "method": {"program": "The DFT code, in Gaussian basis sets, with all electrons and scalar relativity (X2C).", "structures": "Shapes, conformers and spins were searched with the learned potential OrbMol-v2. The lowest few of each spin were then relaxed in PBE0-D3(BJ), which also gave the harmonic vibrations. That used x2c-TZVPPall on C and H, and the energies' basis on other atoms.", "energies": "Single points on those structures, each with a search for lower electronic states, in x2c-TZVPPall (quadruple zeta from K on) with added diffuse functions, and with no counterpoise correction. Open shells are unrestricted, and so is a singlet where that lowers it. Each species has the spin that is lowest in ωB97M-V, which is the main method. ωB97M(2) is a double hybrid.", "CCSD(T)": "On restricted Hartree–Fock orbitals, in x2c-TZVPPall, plus MP2's change on going to x2c-QZVPPall with added diffuse functions. Hf to Hg instead have cc-pwCVTZ-PP and cc-pwCVQZ-PP, with core potentials. The valence is correlated, with any shells just under it, and the rest is frozen. It isn't extrapolated to a complete basis.", "thermal_terms": "An ideal gas at 1 bar, of rigid rotors with PBE0-D3(BJ)'s unscaled harmonic vibrations. The entropy of modes under about 100 cm⁻¹ is damped by Grimme's formula. Only one conformer counts, so entropies and free energies of floppy molecules are rough. All the methods share these terms, and the spin–orbit shift.", "charges_and_bond_orders": "Intrinsic charges and spin populations come from the DFT code's own form of intrinsic atomic orbitals, and bond orders are Wiberg–Mayer indices in similar orbitals.", "spin_orbit_coupling": "Its shift is that of self-consistent two-component PBE0, in a triple-zeta basis with spin–orbit core potentials on heavy atoms. A light degenerate radical has its first-order lowering instead, and a free F, Cl or Br atom has its hydride's shift plus that lowering (an atom's from the DFT code's built-in PBE atom)."}, "check_against_measurements": "This reaction counts as unchecked, as the check had too few cases like it. On 36 measured main-group bond enthalpies (nearly all to H, halogens or alkyls, and none of them to Ga or In), ωB97M-V is off by a mean of 10 kJ/mol (3.1%), and passes the marks that were set beforehand.", "check_of_the_search": "Of 139 random reactions that were searched again, with 2.5 times the effort and other random starts, 0 of 263 species and 2 of 32 saddles came out over 4 kJ/mol lower. The largest fall in a barrier was 41 kJ/mol (13%). The reaction enthalpies moved by a mean of 0.1 kJ/mol (0.04%). That leaves out 1 whose repeat hadn't ended.", "products_less_reactants": {"enthalpy_at_298_K_kJ_per_mol": {"ωB97M-V": 322.1, "PBE0-D3(BJ)": 305.4, "r²SCAN-D4": 303.5, "ωB97M(2)": 330.7, "CCSD(T)": 330.8}, "agreement": "The 5 values agree on its sign. They span 27 kJ/mol, or 8% of ωB97M-V's.", "its_parts_kJ_per_mol": {"ωB97M-V electronic energy": 333.2, "spin–orbit shift": -2.1, "PBE0-D3(BJ) zero-point energy": -10.2, "heating to 298 K": 1.1}, "PBE0-D3(BJ)_entropy_at_298_K_J_per_mol_K": 205, "ωB97M-V_Gibbs_energy_at_1_bar_kJ_per_mol": {"298 K": 261, "500 K": 217, "700 K": 174}, "D3(BJ)_dispersion's_part_of_PBE0's_value_kJ_per_mol": 23.6}, "the_broken_bond_in_PBE0-D3(BJ)": {"ligand": "OtBu", "distances_Å": {"Sb–O": 1.968}, "bond_order": 0.71, "relaxed_force_constant_N_per_m": 280, "ligand's_intrinsic_charge_e": -0.48, "ligand's_Bader_charge_e": -0.64, "electronic_energy_to_part_the_unrelaxed_fragments_kJ_per_mol": 326, "their_relaxation_afterwards_kJ_per_mol": {"the rest": -5, "the ligand": -6}}, "ceilings_on_the_rate": {"method": "A rough ceiling, as no path was searched: the equilibrium constant, times the rate at which the two products would rejoin if every collision of hard spheres 5 Å across did so, and at most kT/h. A barrier to rejoining, a change of spin or the need to line up makes the real rate lower, perhaps by powers of ten. It's the forward rate alone, in the high-pressure limit, so a small molecule at a reactor's pressure can be far slower, and a surface far faster. The rates aren't checked against measurements, and an error of 10 kJ/mol changes one 8-fold at 300 °C. The methods share their entropies, whose error can be tenfold too, and isn't in the spread.", "200 °C": {"log10_of_the_rate_per_s": {"ωB97M-V": -14.9, "PBE0-D3(BJ)": -13.1, "r²SCAN-D4": -12.9, "ωB97M(2)": -15.9, "CCSD(T)": -15.9}, "spread_across_methods_in_powers_of_ten": 3.0, "in_ωB97M-V": {"set_by": "the products' parting", "ΔH_kJ_per_mol": 320, "log10_of_the_prefactor_of_exp(−ΔH/RT)_per_s": 20.5}}, "300 °C": {"log10_of_the_rate_per_s": {"ωB97M-V": -8.7, "PBE0-D3(BJ)": -7.1, "r²SCAN-D4": -7.0, "ωB97M(2)": -9.5, "CCSD(T)": -9.5}, "spread_across_methods_in_powers_of_ten": 2.5, "in_ωB97M-V": {"set_by": "the products' parting", "ΔH_kJ_per_mol": 319, "log10_of_the_prefactor_of_exp(−ΔH/RT)_per_s": 20.4}}, "400 °C": {"log10_of_the_rate_per_s": {"ωB97M-V": -4.3, "PBE0-D3(BJ)": -3.0, "r²SCAN-D4": -2.9, "ωB97M(2)": -5.0, "CCSD(T)": -5.0}, "spread_across_methods_in_powers_of_ten": 2.1, "in_ωB97M-V": {"set_by": "the products' parting", "ΔH_kJ_per_mol": 318, "log10_of_the_prefactor_of_exp(−ΔH/RT)_per_s": 20.4}}}, "species": [{"species": "Sb(OtBu)3", "name": "tris(tert-butoxo)antimony", "formula": "C12H27O3Sb", "spin": "singlet", "starts_relaxed": {"by the learned potential": 48, "by DFT, until clearly higher": 2}, "in_PBE0-D3(BJ)": {"bonds_to_the_centre": [{"ligand": "OtBu", "count": 1, "distances_Å": {"Sb–O": 1.968}, "bond_order": 0.71, "relaxed_force_constant_N_per_m": 280, "ligand's_intrinsic_charge_e": -0.48}, {"ligand": "OtBu", "count": 1, "distances_Å": {"Sb–O": 1.931}, "bond_order": 0.79, "relaxed_force_constant_N_per_m": 323, "ligand's_intrinsic_charge_e": -0.46}, {"ligand": "OtBu", "count": 1, "distances_Å": {"Sb–O": 1.948}, "bond_order": 0.74, "relaxed_force_constant_N_per_m": 308, "ligand's_intrinsic_charge_e": -0.47}], "angles_degrees": {"O–Sb–O": [93, 96, 100]}, "centre's_charge_e": {"intrinsic": 1.42, "Bader": 1.9}, "dipole_moment_D": 1.82, "highest_filled_level_eV": -6.97, "orbital_gap_eV": 6.57, "zero_point_energy_kJ_per_mol": 989.0, "entropy_at_298_K_J_per_mol_K": 638, "strongest_harmonic_infrared_bands_[cm⁻¹,km/mol]": [[973, 522], [1212, 396], [1388, 124], [3049, 95], [3134, 261]], "atoms_Å": "Sb 0.000 0.000 0.000; C 2.026 -0.951 -2.510; C 0.837 -1.857 -2.213; C 0.258 -2.398 -3.512; C 1.256 -3.006 -1.305; O -0.217 -1.118 -1.605; H 2.803 -1.493 -3.052; H 2.474 -0.570 -1.587; H 1.712 -0.096 -3.109; H -0.610 -3.025 -3.302; H -0.062 -1.574 -4.150; H 0.996 -2.994 -4.051; H 2.022 -3.624 -1.780; H 0.396 -3.638 -1.078; H 1.668 -2.631 -0.364; C -1.491 3.330 -0.790; C -0.506 2.563 -1.661; C 0.478 3.517 -2.319; C -1.242 1.755 -2.718; O 0.294 1.724 -0.819; H -2.067 4.035 -1.393; H -0.953 3.890 -0.023; H -2.179 2.639 -0.302; H -0.046 4.226 -2.964; H 1.196 2.961 -2.924; H 1.027 4.076 -1.560; H -1.804 2.425 -3.372; H -0.539 1.186 -3.327; H -1.939 1.054 -2.259; C -2.215 -2.013 1.190; C -2.868 -0.832 0.483; C -3.933 -0.214 1.376; C -3.472 -1.278 -0.841; O -1.924 0.207 0.223; H -1.740 -1.693 2.121; H -1.465 -2.485 0.548; H -2.958 -2.773 1.435; H -4.729 -0.930 1.586; H -3.495 0.110 2.322; H -4.370 0.657 0.885; H -3.943 -0.429 -1.340; H -4.230 -2.049 -0.683; H -2.693 -1.671 -1.494"}}, {"species": "Sb(OtBu)2", "name": "bis(tert-butoxo)antimony", "formula": "C8H18O2Sb", "spin": "doublet", "⟨S²⟩_in_ωB97M-V": 0.754, "starts_relaxed": {"by the learned potential": 32, "by DFT, until clearly higher": 3}, "in_PBE0-D3(BJ)": {"bonds_to_the_centre": [{"ligand": "OtBu", "count": 1, "distances_Å": {"Sb–O": 1.949}, "bond_order": 0.83, "relaxed_force_constant_N_per_m": 308, "ligand's_intrinsic_charge_e": -0.45}, {"ligand": "OtBu", "count": 1, "distances_Å": {"Sb–O": 1.966}, "bond_order": 0.79, "relaxed_force_constant_N_per_m": 286, "ligand's_intrinsic_charge_e": -0.46}], "angles_degrees": {"O–Sb–O": [99]}, "centre's_charge_e": {"intrinsic": 0.91, "Bader": 1.26}, "centre's_intrinsic_spin_population": 0.89, "dipole_moment_D": 0.81, "highest_filled_level_eV": -5.32, "orbital_gap_eV": 3.02, "zero_point_energy_kJ_per_mol": 657.6, "entropy_at_298_K_J_per_mol_K": 521, "strongest_harmonic_infrared_bands_[cm⁻¹,km/mol]": [[956, 232], [974, 118], [1206, 196], [1387, 91], [3138, 94]], "atoms_Å": "Sb 0.000 0.000 0.000; C -0.782 3.218 2.609; C 0.247 2.498 1.752; C 1.058 3.497 0.939; C 1.167 1.656 2.624; O -0.506 1.676 0.857; H -1.369 2.497 3.181; H -1.462 3.789 1.976; H -0.295 3.903 3.306; H 1.801 2.975 0.336; H 1.573 4.202 1.596; H 0.399 4.060 0.276; H 1.694 2.286 3.343; H 0.594 0.910 3.178; H 1.918 1.145 2.015; C 1.872 -0.527 -2.862; C 2.066 0.763 -2.078; C 1.191 1.870 -2.648; C 3.528 1.179 -2.100; O 1.754 0.544 -0.701; H 2.167 -0.402 -3.906; H 0.821 -0.832 -2.850; H 2.471 -1.328 -2.426; H 0.136 1.585 -2.611; H 1.448 2.071 -3.690; H 1.315 2.789 -2.075; H 3.865 1.364 -3.122; H 4.149 0.395 -1.663; H 3.668 2.091 -1.518"}}, {"species": "OtBu", "name": "tert-butoxyl radical", "formula": "C4H9O", "smiles": "CC(C)(C)[O]", "spin": "doublet", "⟨S²⟩_in_ωB97M-V": 0.754}], "run_times": ["search over shapes, conformers and spins, with the learned potential OrbMol-v2, 3 runs (14 to 43 atoms): 17 to 413 s each on 4 vCPUs (AMD EPYC, Intel Xeon).", "PBE0-D3(BJ) relaxations and vibrations, in the DFT code, 2 runs (29 to 43 atoms): 927 to 957 s each on 16 vCPUs (AMD EPYC).", "single points in four functionals, with PBE0's charges and bond orders, in the DFT code, 2 runs (29 to 43 atoms): 223 to 418 s each on 16 vCPUs (AMD EPYC).", "PBE0-D3(BJ) relaxations and vibrations, in the DFT code (14 atoms): 50 s on 4 vCPUs (AMD EPYC).", "single points in four functionals, with PBE0's charges and bond orders, in the DFT code (14 atoms): 85 s on 4 vCPUs (AMD EPYC).", "PBE0 single points without and with spin–orbit coupling, in the DFT code (43 atoms): 39 s on 16 vCPUs (AMD EPYC).", "CCSD(T) in a triple-zeta basis, and MP2 in a quadruple-zeta one, in the DFT code, 2 runs (29 to 43 atoms): 121 to 182 s each on one H200.", "PBE0 single points without and with spin–orbit coupling, in the DFT code (29 atoms): 181 s on 8 vCPUs (AMD EPYC).", "PBE0 single points without and with spin–orbit coupling, in the DFT code (14 atoms): 50 s on 4 vCPUs (AMD EPYC).", "CCSD(T) in a triple-zeta basis, and MP2 in a quadruple-zeta one, in the DFT code (14 atoms): 158 s on 16 vCPUs (AMD EPYC).", "PBE0-D3(BJ) single points of the two unrelaxed fragments, in the DFT code (29 atoms): 22 s on 16 vCPUs (AMD EPYC)."]}